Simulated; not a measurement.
{"formula": "Ti5Os2", "space_group": "R-3m", "property": "electric field gradients and quadrupole couplings", "method": {"name": "r²SCAN", "program": "dft", "known_error": "These runs use's own PAW data, which differ from the ground state's."}, "notes": ["The gradients are for atoms at rest. Vzz is the tensor's principal value of largest size. A coupling is the size of eQVzz/h, for the isotope's tabulated quadrupole moment Q (Stone, IAEA, INDC(NDS)-0833, 2021). A site's number counts its element's sites in the structure's order.", "Spin–orbit coupling is left out, which can move the gradients at and beside Os. In our tests it moved some heavy elements' by next to nothing, and Bi's in Bi₂Se₃ by over half.", "We haven't compared a gradient at Os with measurement, so the known error doesn't cover it."], "caution": "Some of these results are doubtful; see the notes after them.", "values": {"sites": {"Ti1": {"Vzz_1e21_V_per_m2": 3.13, "asymmetry": 0.0, "isotope": "49Ti", "quadrupole_coupling_size_MHz": 18.7, "highest_NQR_line_MHz": 4.0}, "Ti2": {"Vzz_1e21_V_per_m2": -3.45, "asymmetry": 0.0, "isotope": "49Ti", "quadrupole_coupling_size_MHz": 20.6, "highest_NQR_line_MHz": 4.42}, "Ti3": {"Vzz_1e21_V_per_m2": -1.03, "asymmetry": 0.0, "isotope": "49Ti", "quadrupole_coupling_size_MHz": 6.13, "highest_NQR_line_MHz": 1.31}, "Os": {"Vzz_1e21_V_per_m2": -0.91, "asymmetry": 0.0, "Vzz_axis": "along c (towards a neighbouring Ti)", "isotope": "189Os", "quadrupole_coupling_size_MHz": 18.8, "highest_NQR_line_MHz": 9.42}}}, "structure": {"cell": {"a": 4.416, "c": 19.259}, "sites": [["Ti", "3a", 0, 0, 0], ["Ti", "6c", 0, 0, 0.1541], ["Ti", "6c", 0, 0, 0.4251], ["Os", "6c", 0, 0, 0.286]], "relaxed_in": "r²SCAN", "starting_structure": "a guess, made by putting other elements into another crystal's structure, and relaxing or resizing it with learned potentials"}, "ground_state": {"method": "r²SCAN", "program": "dft", "energy_above_hull_meV_per_atom": 0, "magnetic_order": "none"}, "notes_on_the_results": {"notes": ["By Löwdin's projections in the DFT code, Os's d orbitals hold 7.12 electrons, and dxy + dx²−y² − (dxz + dyz)/2 − dz² is 0.00, with z along the axis of Vzz. These counts move charge from anions to cations, so they compare only between sites with like neighbours, and to about 0.03 electron. A positive imbalance makes Vzz more positive, but uneven p orbitals, which aren't counted, often outweigh it.", "At Ti1, Ti2 and Ti3, a coarser mesh of k-points may change the gradient by up to a quarter, or by 0.04 × 10²¹ V/m² where it is small."]}, "run_times": {"this_property": ["r²SCAN single point with electric field gradients (7 atoms, 4,000 k-points): 98 s on 4 vCPUs (Intel Xeon).", "r²SCAN single point with electric field gradients on a coarser k-mesh as a check (7 atoms, 2,048 k-points): 37 s on 4 vCPUs (Intel Xeon).", "r²SCAN single point (7 atoms, 864 k-points): 24 s on 4 vCPUs (Intel Xeon).", "Together these used 11 vCPU-minutes."]}}